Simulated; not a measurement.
{"formula": "Cr3TeI7", "space_group": "P3m1", "property": "band gap", "method": {"name": "HSE06, without phonons or spin–orbit coupling, but for the values that name the coupling", "program": "dft", "known_error": "In our tests on 44 magnetic insulators of 3d metals, HSE06 missed the measured gap, mostly an edge of absorption, by 0.7 eV on average, and was usually too wide."}, "notes": ["The least direct gap is taken within one spin.", "HSE06's band edges were sought on its k-mesh, at points where the ground state's bands lie at or near their edges, and where its own levels pointed to a narrower gap. So a place that symmetry doesn't fix is usually taken from those bands, and is only rough.", "That is with the moments along c, and is only an estimate, since a magnet's band edges may be other states in the two methods.", "Coordinates of k are in the reciprocal axes of the conventional cell.", "The remaining notes are on the crystal's structure and ground state.", "r²SCAN+U+rVV10 can choose the wrong magnetic order, or give one to a crystal that really has none."], "values": {"band_gap_eV": 1.28, "gap_type": "indirect", "valence_top_at": "Γ", "conduction_bottom_at": "M", "least_direct_gap_eV": 1.6, "least_direct_gap_at": "near k = (0.31, 0.14, 0.08)", "band_gap_with_spin_orbit_eV": 1.01, "sizes_of_the_largest_moments_within_atomic_spheres_μB": {"Cr": 3.27, "Te": 0.35, "I": 0.1}}, "structure": {"cell": {"a": 7.957, "c": 6.552}, "sites": [["Cr", "3d", 0.165, 0.835, 0], ["Te", "1a", 0, 0, 0.2286], ["I", "1b", "1/3", "2/3", 0.7512], ["I", "3d", 0.4967, 0.5033, 0.2355], ["I", "3d", 0.8376, 0.1624, 0.7608]], "relaxed_in": "r²SCAN+U+rVV10 (U = 1 eV on Cr)", "starting_structure": "a calculated one, made by putting other elements into a structure from the Materials Project or the Crystallography Open Database and relaxing it with the learned potential PET-OMat"}, "ground_state": {"method": "r²SCAN+U+rVV10", "program": "dft", "energy_above_hull_meV_per_atom": 14, "band_gap_eV": 0.73, "band_gap_with_spin_orbit_eV": 0.45, "magnetic_order": "ferromagnetic"}, "notes_on_the_results": {"notes": ["Both edges belong to the majority spin.", "The gap with spin–orbit coupling is HSE06's, less the 0.27 eV that the coupling takes from the gap in r²SCAN+U+rVV10 on this structure."]}, "run_times": {"this_property": ["HSE06 single point with band energies (11 atoms, 36 k-points, bands at 4 k-points, spin-polarised): 63 s on 16 vCPUs (AMD EPYC)."]}}